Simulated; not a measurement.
{"material": "amorphous Hf₂Y₂O₇ on 4H-SiC", "family": "amorphous insulators on GaN and silicon carbide", "design": {"channel": "4H-SiC", "host": "Y", "guest": "Hf", "share": 0.5, "nitrogen": 0}, "what": "one cell of amorphous Hf₂Y₂O₇", "formula": "Hf18Y18O63", "method": "Quenched from the melt with the learned potential PET-MAD, which also gave the vibrations, and relaxed with its cell in r²SCAN (our DFT code). The gap with vibrations is from one snapshot, so its difference from the gap at rest is noisy. A gap is at Γ. It passes over one filled level for every 20 anions, and up to as many empty ones that are spread over fewer than ten atoms. The optical permittivity is from r²SCAN in VASP.", "check_against_measurements": {"summary": "Barriers for holes were compared with 18 photoemission values from three groups, mostly of simple oxides on GaN. A change of insulator within one group's values was 0.63 eV off, against 1.03 eV for predicting no change, but among the metal oxides alone it was hardly better than predicting no change. Barriers for electrons failed the same check (1.6 eV off, no better than no change), and oxynitrides, the interface's own dipole and the other properties are unchecked.", "properties": {"barrier for holes": {"bar": "missed, with an error in a change of 0.63 eV, where 0.5 was allowed and predicting no change gives 1.03", "least_change_taken_as_resolved": "0.65 eV"}}, "failed": {"barrier for electrons": "an error in a change of 1.63 eV, against a bar of 0.50 and 1.60 for predicting no change"}}, "known_limit": "Against 12 measured cases on GaN and SiC, ten of this method's conduction edges were within about 0.8 eV, as often high as low. MgO's was about 3 eV too low, and that of an oxide of Al and Ti 1.5 eV too high. So a change in the barrier for electrons between insulators was no better than predicting none.", "caveats": ["By our own rule, a cell is partly crystallised if its cations' strongest Bragg peak is over half a perfect crystal's. Glassy ones have 0.15 to 0.4 of it, and some lie between.", "The hybrid's gaps of these glasses can miss those of real films by about 2 eV either way. Silica's is 9.9 eV against a measured 8.9 (Afanas'ev and Stesmans, 2000), and MgO's barriers on GaN are 2.3 eV for holes and 0.1 for electrons, against a measured 1.2 and 2.8 (Supardan and colleagues, 2019)."], "quench_ps": 13.8, "partly_crystallised": false, "density_g_cm3": 7.058, "optical_permittivity_zz": 3.977, "gap_ev": {"r2scan": 4.405, "hse06": 5.434, "dielectric_dependent_pbe0": 6.195, "dielectric_dependent_pbe0_with_vibrations": 5.75}, "cations": {"Hf": {"anions_around": 6.056, "median_bond_angstrom": 2.078}, "Y": {"anions_around": 6.778, "median_bond_angstrom": 2.31}}, "largest_force_left_ev_angstrom": 0.034, "structure_from_learned_potential": {"lattice_angstrom": [[11.117, 0.0, 0.0], [0.0, 11.117, 0.0], [0.0, 0.0, 11.117]], "sites_fractional": [["Y", 0.8612, 0.5715, 0.1258], ["Y", 0.3655, 0.3711, 0.2401], ["O", 0.2188, 0.366, 0.0853], ["Hf", 0.8529, 0.1475, 0.6052], ["Hf", 0.5707, 0.5504, 0.3656], ["O", 0.184, 0.0623, 0.4558], ["Y", 0.7389, 0.0217, 0.8531], ["Hf", 0.6536, 0.9638, 0.3668], ["O", 0.5224, 0.2869, 0.6486], ["O", 0.1806, 0.7935, 0.7436], ["Y", 0.3513, 0.0257, 0.3416], ["O", 0.5107, 0.3807, 0.3756], ["O", 0.6612, 0.5199, 0.5216], ["Hf", 0.1099, 0.2254, 0.4125], ["O", 0.0721, 0.5643, 0.153], ["O", 0.1503, 0.3688, 0.8505], ["O", 0.9044, 0.5372, 0.3435], ["Y", 0.1099, 0.1926, 0.1214], ["O", 0.5478, 0.1169, 0.3108], ["O", 0.2654, 0.518, 0.321], ["Hf", 0.5678, 0.7739, 0.8541], ["Y", 0.7889, 0.8218, 0.637], ["O", 0.7382, 0.1413, 0.0149], ["O", 0.4773, 0.3102, 0.0873], ["O", 0.7702, 0.4506, 0.7658], ["O", 0.5151, 0.4273, 0.8779], ["O", 0.9479, 0.4767, 0.9519], ["O", 0.2539, 0.2026, 0.2876], ["Hf", 0.427, 0.1422, 0.7042], ["O", 0.3855, 0.8006, 0.9299], ["Y", 0.8582, 0.9426, 0.1334], ["O", 0.9428, 0.7453, 0.7565], ["Hf", 0.8324, 0.7239, 0.3629], ["O", 0.6139, 0.8926, 0.716], ["Hf", 0.861, 0.5995, 0.8322], ["Y", 0.5642, 0.1174, 0.0952], ["Y", 0.5998, 0.2385, 0.4732], ["Y", 0.3509, 0.3183, 0.9278], ["O", 0.0388, 0.8768, 0.5395], ["Hf", 0.0326, 0.9594, 0.3819], ["O", 0.7075, 0.0693, 0.5061], ["O", 0.6688, 0.9398, 0.1881], ["Y", 0.5014, 0.8066, 0.1337], ["Y", 0.8478, 0.4718, 0.5422], ["Hf", 0.13, 0.4981, 0.9899], ["Y", 0.0762, 0.6931, 0.6022], ["O", 0.9665, 0.1243, 0.4504], ["O", 0.2691, 0.227, 0.7155], ["O", 0.7845, 0.2942, 0.5162], ["O", 0.1176, 0.3889, 0.4888], ["O", 0.2958, 0.8094, 0.5216], ["O", 0.596, 0.9165, 0.9626], ["O", 0.1141, 0.6567, 0.4108], ["O", 0.8998, 0.931, 0.9442], ["O", 0.167, 0.9111, 0.9961], ["O", 0.4606, 0.1391, 0.8921], ["Y", 0.2126, 0.957, 0.6224], ["Hf", 0.2951, 0.6728, 0.8219], ["O", 0.4571, 0.6811, 0.7295], ["O", 0.1197, 0.6825, 0.9417], ["Y", 0.1397, 0.7743, 0.1363], ["O", 0.7017, 0.6745, 0.7638], ["O", 0.8794, 0.6776, 0.5298], ["O", 0.0937, 0.0112, 0.7778], ["O", 0.9359, 0.7626, 0.2059], ["O", 0.0436, 0.3174, 0.2723], ["O", 0.8481, 0.9128, 0.3546], ["O", 0.6782, 0.804, 0.4679], ["O", 0.3026, 0.5317, 0.9323], ["O", 0.4868, 0.8793, 0.3514], ["O", 0.8573, 0.9892, 0.6937], ["O", 0.9888, 0.2127, 0.9621], ["O", 0.4036, 0.9912, 0.1156], ["O", 0.1824, 0.8757, 0.3077], ["O", 0.4903, 0.5337, 0.1985], ["O", 0.2288, 0.1458, 0.9599], ["O", 0.015, 0.0399, 0.2078], ["Hf", 0.0847, 0.4966, 0.322], ["Hf", 0.0993, 0.1817, 0.8266], ["O", 0.4239, 0.0515, 0.5431], ["O", 0.7725, 0.1944, 0.764], ["O", 0.3534, 0.9781, 0.7619], ["O", 0.5723, 0.6621, 0.0015], ["Hf", 0.5638, 0.4853, 0.0416], ["O", 0.7017, 0.6445, 0.2678], ["Hf", 0.0448, 0.8584, 0.8641], ["Hf", 0.1354, 0.4088, 0.6734], ["Y", 0.4874, 0.8184, 0.5613], ["Hf", 0.3323, 0.9855, 0.9439], ["O", 0.0173, 0.246, 0.6727], ["O", 0.3239, 0.7327, 0.1936], ["O", 0.2305, 0.5592, 0.6822], ["O", 0.7293, 0.4313, 0.0629], ["Hf", 0.289, 0.703, 0.3686], ["O", 0.4501, 0.6508, 0.4432], ["O", 0.8274, 0.6844, 0.9804], ["Y", 0.815, 0.3081, 0.9196], ["Y", 0.586, 0.4862, 0.7072], ["O", 0.9926, 0.5138, 0.6797]]}, "structure_after_r2scan": {"lattice_angstrom": [[11.024, -0.105, -0.327], [-0.105, 11.149, 0.15], [-0.327, 0.15, 11.155]], "sites_fractional": [["Y", 0.8547, 0.5733, 0.1173], ["Y", 0.3545, 0.3757, 0.2406], ["O", 0.207, 0.3714, 0.0885], ["Hf", 0.8578, 0.1488, 0.606], ["Hf", 0.5648, 0.5485, 0.3607], ["O", 0.1814, 0.0644, 0.4642], ["Y", 0.7503, 0.0122, 0.8465], ["Hf", 0.6472, 0.9606, 0.369], ["O", 0.5406, 0.2963, 0.6529], ["O", 0.1915, 0.7878, 0.755], ["Y", 0.3493, 0.038, 0.3577], ["O", 0.5065, 0.378, 0.376], ["O", 0.6655, 0.5154, 0.5136], ["Hf", 0.106, 0.229, 0.4186], ["O", 0.0663, 0.5672, 0.1556], ["O", 0.1341, 0.3701, 0.856], ["O", 0.8991, 0.5362, 0.3351], ["Y", 0.1021, 0.1935, 0.1271], ["O", 0.546, 0.1175, 0.3095], ["O", 0.2642, 0.5211, 0.3271], ["Hf", 0.636, 0.7426, 0.8613], ["Y", 0.8168, 0.8324, 0.6174], ["O", 0.7329, 0.1265, 0.017], ["O", 0.4663, 0.3129, 0.0919], ["O", 0.7728, 0.4378, 0.7683], ["O", 0.5073, 0.4277, 0.8747], ["O", 0.9384, 0.4721, 0.9582], ["O", 0.2453, 0.2051, 0.2925], ["Hf", 0.4257, 0.1702, 0.7073], ["O", 0.3811, 0.817, 0.9282], ["Y", 0.8328, 0.9466, 0.1241], ["O", 0.9504, 0.744, 0.7477], ["Hf", 0.8256, 0.7199, 0.3531], ["O", 0.6487, 0.8776, 0.7212], ["Hf", 0.873, 0.5868, 0.8142], ["Y", 0.5561, 0.1261, 0.0981], ["Y", 0.5919, 0.2314, 0.4763], ["Y", 0.3365, 0.3251, 0.9293], ["O", 0.037, 0.8764, 0.5432], ["Hf", 0.029, 0.9633, 0.3822], ["O", 0.7128, 0.0558, 0.514], ["O", 0.647, 0.9367, 0.1928], ["Y", 0.4895, 0.8048, 0.1063], ["Y", 0.8521, 0.4699, 0.5313], ["Hf", 0.1213, 0.507, 0.9942], ["Y", 0.0855, 0.6903, 0.6035], ["O", 0.9626, 0.1251, 0.4468], ["O", 0.275, 0.2641, 0.7207], ["O", 0.7847, 0.2905, 0.5129], ["O", 0.1069, 0.3927, 0.4933], ["O", 0.305, 0.8015, 0.5379], ["O", 0.6504, 0.8814, 0.9686], ["O", 0.1154, 0.6583, 0.4113], ["O", 0.9086, 0.9216, 0.9493], ["O", 0.1678, 0.9095, 0.0024], ["O", 0.4509, 0.1532, 0.8962], ["Y", 0.22, 0.9502, 0.6265], ["Hf", 0.3253, 0.6772, 0.8229], ["O", 0.4839, 0.6728, 0.7407], ["O", 0.0772, 0.6885, 0.9536], ["Y", 0.1247, 0.7837, 0.1418], ["O", 0.7231, 0.6584, 0.7214], ["O", 0.89, 0.6757, 0.5181], ["O", 0.134, 0.0142, 0.794], ["O", 0.9148, 0.7606, 0.1931], ["O", 0.0397, 0.3192, 0.2739], ["O", 0.846, 0.909, 0.3522], ["O", 0.6817, 0.793, 0.4595], ["O", 0.292, 0.5448, 0.9391], ["O", 0.4788, 0.894, 0.3909], ["O", 0.8914, 0.9932, 0.7071], ["O", 0.9749, 0.2033, 0.9608], ["O", 0.4099, 0.9924, 0.0911], ["O", 0.1788, 0.8799, 0.3181], ["O", 0.4779, 0.5317, 0.1926], ["O", 0.2204, 0.1564, 0.9682], ["O", 0.0054, 0.0361, 0.2058], ["Hf", 0.0822, 0.4994, 0.3251], ["Hf", 0.0854, 0.1821, 0.834], ["O", 0.4224, 0.11, 0.5358], ["O", 0.7767, 0.1882, 0.7604], ["O", 0.373, 0.9946, 0.7498], ["O", 0.5455, 0.6524, 0.9903], ["Hf", 0.5548, 0.4781, 0.0432], ["O", 0.6914, 0.6378, 0.2568], ["Hf", 0.0462, 0.858, 0.8628], ["Hf", 0.1457, 0.4089, 0.6776], ["Y", 0.5087, 0.7956, 0.5724], ["Hf", 0.3187, 0.9939, 0.9275], ["O", 0.0227, 0.2411, 0.6667], ["O", 0.3185, 0.7441, 0.2011], ["O", 0.2415, 0.5588, 0.6856], ["O", 0.722, 0.4241, 0.0668], ["Hf", 0.2899, 0.7094, 0.3746], ["O", 0.4538, 0.6473, 0.4452], ["O", 0.7883, 0.6649, 0.948], ["Y", 0.8023, 0.3025, 0.9228], ["Y", 0.5905, 0.4831, 0.701], ["O", 0.9958, 0.5132, 0.6822]]}, "run_times": ["r²SCAN and HSE06 on the channel's crystal in our DFT code (8 atoms): 8 s on 16 vCPUs (Intel Xeon).", "melt, quench and vibrations of the glass with PET-MAD, 6 runs (99 atoms): 831 to 927 s each on 4 vCPUs (Intel Xeon).", "r²SCAN relaxation of the glass in our DFT code, 6 runs (99 atoms): 112 to 301 s each on 16 vCPUs (AMD EPYC, Intel Xeon).", "levels of the glass in our DFT code, once with HSE06 and twice with dielectric-dependent PBE0, 6 runs (99 atoms): 342 to 863 s each on 16 vCPUs (AMD EPYC, Intel Xeon).", "melt and quench of the insulator on the channel with PET-MAD, 10 runs (268 atoms): 1,264 to 1,493 s each on 16 vCPUs (AMD EPYC).", "r²SCAN relaxation of the stack in our DFT code, 10 runs (364 atoms): 239 to 1,013 s each on 16 vCPUs (AMD EPYC, Intel Xeon)."]}